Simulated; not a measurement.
{"formula": "EuI2", "space_group": "Pnma", "property": "dielectric response", "method": {"name": "r²SCAN+rVV10 finite displacements for the vibrations and the Born charges, by forces and Berry phases, and PBEsol+U (U = 8.8 eV on Eu) perturbation theory for the electronic permittivity, at 0 K, in its magnetic order", "program": "dft", "known_error": "In our tests on magnetic insulators, nearly all with a U, PBEsol's electronic permittivity on its own structures was typically 17% above the measured one (17 crystals, whose mean errors ran from 5 to 40%), and in CrN, where it stood in as it does here, both permittivities were about 35% above those of one measured film."}, "notes": ["The indices and the reflectance, at normal incidence, hold well below the gap and above the vibrations, and the polarisability is by Clausius and Mossotti's relation. A single permittivity is a mean over directions, and the single index and the reflectance follow from the mean electronic permittivity. The principal indices are listed lowest first, and the birefringence is their spread.", "Tensors have x along a and y in the plane of a and b, and a Born tensor is that of the atom at its site's listed position, with a row for each direction of the field. An element's sites are numbered in the structure's order.", "The listed frequencies are harmonic, at Γ and transverse, with each degenerate set given once. Stability away from Γ wasn't calculated.", "The values leave out spin–orbit coupling.", "The remaining notes are on the crystal's structure and ground state.", "r²SCAN can make the volume of a compound of divalent Eu 5% too small.", "r²SCAN puts europium's filled 4f states too high, so the real gap may be much wider than r²SCAN's.", "With spin–orbit coupling a gap in r²SCAN+rVV10 is usually too narrow, so it needn't be nearer the real one than the gap without.", "r²SCAN+rVV10 can choose the wrong magnetic order, or give one to a crystal that really has none."], "caution": "Some of these results are doubtful; see the notes after them.", "values": {"static_permittivity": 7.12, "electronic_permittivity": 4.31, "ionic_permittivity": 2.81, "refractive_index": 2.08, "principal_refractive_indices": [2.051, 2.075, 2.103], "birefringence": 0.052, "reflectance_below_the_gap": 0.122, "electronic_polarisability_Å3_per_formula_unit": 15.3, "static_permittivity_tensor": [[7.24, 0, 0], [0, 6.88, 0], [0, 0, 7.23]], "electronic_permittivity_tensor": [[4.31, 0, 0], [0, 4.2, 0], [0, 0, 4.42]], "born_charges_e": [{"site": "Eu", "mean": 2.4, "tensor": [[2.33, 0, 0.23], [0, 2.37, 0], [0.01, 0, 2.5]]}, {"site": "I1", "mean": -1.17, "tensor": [[-0.9, 0, 0.29], [0, -1.26, 0], [0.27, 0, -1.36]]}, {"site": "I2", "mean": -1.22, "tensor": [[-1.43, 0, -0.15], [0, -1.11, 0], [-0.16, 0, -1.14]]}], "infrared_active_frequencies_cm-1": [40, 56, 68, 75, 77, 87, 92, 96, 98, 100, 106, 113], "permittivity_that_each_adds": [0.08, 0.08, 0.0, 0.06, 0.04, 0.01, 0.69, 0.84, 0.52, 0.14, 0.32, 0.03], "other_optical_frequencies_cm-1": [31, 34, 36, 43, 46, 49, 62, 65, 66, 68, 76, 88, 91, 95, 96, 99, 100, 101, 109, 109, 112], "highest_polar_longitudinal_frequency_cm-1": 128}, "structure": {"cell": {"a": 12.216, "b": 4.788, "c": 8.337}, "sites": [["Eu", "4c", 0.1729, 0.25, 0.129], ["I", "4c", 0.3815, 0.25, 0.8815], ["I", "4c", 0.3938, 0.25, 0.3712]], "relaxed_in": "r²SCAN+rVV10", "starting_structure": "a measured one from the Crystallography Open Database"}, "ground_state": {"method": "r²SCAN+rVV10", "program": "dft", "energy_above_hull_meV_per_atom": 0, "magnetic_order": "ferromagnetic"}, "notes_on_the_results": {"notes": ["Those differ slightly, which adds to the error of any difference between the runs, and can by itself fail a check.", "Perturbation theory here doesn't take r²SCAN with spin, so the electronic permittivity is PBEsol+U's, on the same structure. HSE06 gave no electronic permittivity. The response to a field didn't converge with the k-points of our usual mesh, and no finer one was run. So PBEsol stood in for HSE06, with a U of 8.8 eV on Eu. In our tests PBEsol+U's value was 8 to 34% above HSE06's in seven magnets, and 81% in one with a narrow gap, so it doesn't compare well with another crystal's in HSE06.", "Of the 2.81 that the ions add to the mean permittivity, 0.84 comes from the vibration at 96 cm⁻¹ (kinetic energy 59% Eu and 41% I), 0.69 from that at 92 cm⁻¹ (59% I and 41% Eu) and 0.52 from that at 98 cm⁻¹ (53% I and 47% Eu). The polar vibrations' mean frequency, weighted by what each adds and taken over inverse squares, is 93 cm⁻¹. That leaves out those under 56 cm⁻¹, which together add only 0.08.", "The lowest optical vibration's kinetic energy is 55% I and 45% Eu, and the highest one's 68% Eu and 32% I.", "With so narrow a gap the electronic permittivity can be far off.", "The structure's symmetry forbids piezoelectricity.", "For comparison, the crystal was relaxed again and calculated wholly in PBEsol, with a U of 8.8 eV on Eu, without dispersion forces. Its volume there is 1.0% smaller. Its gap on the k-mesh is then 3.05 eV. That gives a mean electronic permittivity of 4.33 and a static one of 7.44, with the lowest vibration at 28 cm⁻¹. That relaxation, and any run in PBEsol with phonons or Berry phases, count in this record's times, but not in its values.", "A separate calculation in HSE06, on the structure that is given, and free to go on to a finer k-mesh, gave a mean electronic permittivity of 3.95."]}, "run_times": {"this_property": ["r²SCAN+rVV10 finite-difference Γ-point phonons with their ground state (12 atoms, 48 k-points, spin-polarised): 3.9 min on 16 vCPUs (AMD EPYC).", "r²SCAN+rVV10 single point with Berry-phase polarisation, 13 runs (12 atoms, 120 k-points, spin-polarised): 20 to 74 s each on 16 vCPUs (AMD EPYC), summing to 11 min.", "HSE06 single point (12 atoms, 24 k-points, spin-polarised): 83 s on 16 vCPUs (AMD EPYC).", "HSE06 DFPT permittivity and Born charges with their ground state (12 atoms, 24 k-points, spin-polarised): 72 min on 32 vCPUs (AMD EPYC).", "PBEsol+U single point, 2 runs (12 atoms, spin-polarised): 27 s (24 k-points) and 47 s (96 k-points) on 4 vCPUs (AMD EPYC).", "PBEsol+U single point with band energies, 2 runs (12 atoms, 96 k-points, bands at 54 k-points, spin-polarised): 29 to 31 s each on 16 vCPUs (AMD EPYC).", "PBEsol+U single point with band energies, 2 runs (12 atoms, 96 k-points, bands at 4 k-points, spin-polarised): 48 to 53 s each on 4 vCPUs (AMD EPYC).", "PBEsol+U DFPT permittivity and Born charges with their ground state (12 atoms, 24 k-points, spin-polarised): 3.5 min on 16 vCPUs (AMD EPYC).", "PBEsol+U DFPT permittivity and Born charges with their ground state (12 atoms, 24 k-points, further k-points of its own for the field's response, spin-polarised): 70 s on 16 vCPUs (AMD EPYC).", "PBEsol+U relaxation (12 atoms, 24 k-points, spin-polarised, 6 steps): 55 s on 4 vCPUs (AMD EPYC).", "PBEsol+U relaxation (12 atoms, 96 k-points, spin-polarised, 2 steps): 17 s on 16 vCPUs (AMD EPYC).", "PBEsol+U DFPT Γ-point phonons, permittivity and Born charges with their ground state (12 atoms, 24 k-points, further k-points of its own for the field's response, spin-polarised): 2.1 min on 16 vCPUs (AMD EPYC).", "Together these used 45 vCPU-hours."]}}